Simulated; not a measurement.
{"formula": "MgVIr2", "space_group": "P4/mmm", "property": "magnetic ground state among collinear orders", "method": {"name": "r²SCAN", "program": "dft", "known_error": "On metals of V to Ni other than oxides and halides in our tests, it told rightly whether a magnet has a net moment or is an antiferromagnet in 82 of 96, made strong magnets' net moments 14% too large on average, and gave moments to 13 of 22 that have no magnetic order. Its competing phases and elements may have used any of our builds. Put on one zero, their energies agreed within 0.13 meV per atom in nine of ten, but about one magnetic run in fifty ended in another state."}, "notes": ["The moments are spins alone, and a site's is that within a sphere whose radius is about 0.4 of its atom's shortest bond.", "The values with spin–orbit coupling rest on a further run, with no atom moved and the spins started along c. All the others leave it out.", "The polarisation is averaged over about 0.1 eV.", "Moments that are too large can reverse the polarisation's sign, as they do in iron.", "In our tests r²SCAN made most magnetic metals' net moments too large, a few by over half. A weak moment can be several times too large, and even a large one may not be real."], "caution": "Some of these results are doubtful; see the notes after them.", "structure": {"cell": {"a": 2.892, "c": 6.887}, "sites": [["Mg", "1a", 0, 0, 0], ["V", "1b", 0, 0, 0.5], ["Ir", "2h", 0.5, 0.5, 0.2702]], "relaxed_in": "r²SCAN", "starting_structure": "a calculated one from the Alexandria database"}, "values": {"magnetic_order": "ferromagnetic", "kind_of_order_is_decided_in_this_method": false, "net_moment_μB_per_formula_unit": 0.64, "magnetisation_T": 0.13, "site_moments_μB": {"V": 0.62}, "spin_polarisation_at_fermi_level_percent": 21, "with_spin_orbit": {"sizes_of_spin_moments_μB": {"V": 0.61}, "net_spin_moment_μB_per_formula_unit": 0.65}, "without_it_on_the_same_k_points": {"sizes_of_spin_moments_μB": {"V": 0.62}, "net_spin_moment_μB_per_formula_unit": 0.65}, "list_of_orders": [{"order": "spins opposed in none of the V–V pairs at 2.89 Å and all at 6.88 Å", "energy_meV_per_magnetic_atom": -2.0}, {"order": "spins opposed in none of the V–V pairs at 2.89 Å and half at 6.88 Å", "energy_meV_per_magnetic_atom": -1.4}, {"order": "parallel spins", "energy_meV_per_magnetic_atom": 0}, {"order": "spins opposed in 1/4 of the V–V pairs at 2.89 Å and all at 6.88 Å (0.4 μB on V)", "energy_meV_per_magnetic_atom": 13.4}]}, "ground_state": {"method": "r²SCAN", "program": "dft", "energy_above_hull_meV_per_atom": 8}, "notes_on_the_results": {"notes": ["By their coarse meshes of k-points, the list's energies can be several meV off.", "Learned potentials relaxed some other structures of this formula and put them higher, and DFT didn't calculate them, so one may still be lower.", "The magnetic order is undecided, since the lowest states are too close to rank with confidence. One of them has opposed spins and no net moment, and the values are for another.", "This is the lowest state found from ten collinear starts. The list's distances and energies, per V, are from rougher runs with fewer k-points, on the structure relaxed from parallel spins. With the full k-points, and relaxed only where that promised a gain, the best other state lies within 0.1 meV per V of it. The list leaves out further states, from +24 up."]}}